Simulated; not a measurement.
{"title": "Dissociative adsorption, on bare wurtzite ZnO(10-10): H₂ dissociates at a bond to H", "sort": "dissociative adsorption", "process": "Steps of this sort occur in chemical vapour and atomic layer deposition. These molecules and this surface are one of many combinations that were calculated for comparison, and need not be a working process.", "equation": "H₂ → H* + H*", "notation": "A star marks what is bound to the surface.", "surface": "bare wurtzite ZnO(10-10)", "molecules": ["H₂, hydrogen"], "series": [{"series": "on several surfaces: H₂ dissociates at a bond to H", "what_changes": "the surface", "here": "bare wurtzite ZnO(10-10)"}, {"series": "on bare wurtzite ZnO(10-10): HY dissociates at a bond to H", "what_changes": "the molecule HY", "here": "H₂"}], "method": {"slab": "The slab was cut from the bulk crystal, with 4 bilayers, of which the lowest 2 are held. Its back is bare and relaxed. The cell has r²SCAN+rVV10's own lattice constants. For this record DFT relaxed all but the 64 held atoms of the slab's 128 (Zn₆₄O₆₄), in a periodic cell of 12.90 by 10.39 Å at 90° (1.34 nm²) that is 25 Å high. Any DFT that went into making the slab beforehand, as for its lattice constants, was done in our DFT code, another plane-wave PAW code.", "dft": "Plane-wave PAW DFT in VASP 6.6.1, with a cutoff of 500 eV, the Γ point alone, Gaussian smearing of 0.01 eV and a dipole correction. Each gas is one molecule in a box, at the same cutoff. The PAW datasets are VASP's H_GW, O_GW_new and Zn_GW, whose projectors are applied in real space on slabs. Structures were converged on r²SCAN+rVV10's own forces, to 0.03 eV/Å unless a doubt says otherwise, by our optimiser, in which a learned potential only chooses the next point. Each energy is then a single point from a fresh start, with its total moment held at a whole number. Where a closed shell on a slab had orbitals that polarise easily, or a narrow gap, a start with opposed moments was tried too, and a triplet if that won, if the gap was narrow or, in r²SCAN+rVV10, if one atom had filled and empty levels close together. A molecule with a small gap was tried at other total moments. Other methods began from r²SCAN+rVV10's moments, and on a slab kept an open shell's total. The lowest state is given, and that search can miss a lower one. The values in HSE06-D3(BJ), rev-vdW-DF2 and RPBE are such single points on r²SCAN+rVV10's structures, and not those methods' own minima or saddles. RPBE has no dispersion term, so can put a state that dispersion binds, as it does a large adsorbed molecule, far too high. Short launches in RPBE start each run, seed its spins, and print the charges of r²SCAN+rVV10's orbitals, which they then hold still. Their energies and forces, of which VASP can warn, aren't used.", "search": "Paths were searched with the potential PET-MAD (PET-MAD-S 1.6, learned from r²SCAN without spin), with D3(BJ) added. From 4 choices of reacting atoms it relaxed 190 poses with the bonds half made, tried to climb from 4 of them to saddles, and drove the bonds from 20 other starts, and found 22 paths, repeats included. The choices were of these sorts: with the molecule's H brought to an O atom bonded to three Zn, and its H to a Zn atom bonded to three O, across the bond between those; with the molecule's H brought to an O atom bonded to three Zn, and its H to a Zn atom bonded to three O; with the molecule's H brought to an O atom bonded to four Zn, and its H to a Zn atom bonded to three O, across the bond between those. A second learned potential made 122 further searches for saddles and relaxed 200 poses of the adsorbed gas. 3 of the lowest paths were then tried in DFT. The record gives one that runs downhill from the gas if there is one, and otherwise the lowest, preferring those without side reactions. Each saddle has a negative curvature in DFT, and was followed down on both sides. A lower path, or another reaction altogether, may exist. Any barrier between the gas and the path's start wasn't searched for in DFT.", "zero_point_terms": "They are harmonic, from the vibrations of 10 atoms at and around the reacting bonds, with all the others held. Each is for r²SCAN+rVV10's own states, and needn't suit a method whose value is between others. DFT's are from central differences of 0.03 Å, which soften the turning of an X–H, so that a free H₂'s or HF's reads up to about 200i cm⁻¹. "}, "known_errors": ["This sort of step missed our check against measurements. Against 2 measured activation energies of water's and methanol's sticking on Si(001), with zero-point terms added, r²SCAN+rVV10 was off by 0.45 eV on average (123% of their mean size), and too low in each. On the same structures the error was 0.27 eV (74%) in HSE06-D3(BJ), 0.33 eV (92%) in rev-vdW-DF2, 0.15 eV (40%) in RPBE. An apparent activation energy of sticking is only a rough measure of the saddle's energy from the gas. No precursor was checked. These checks, and any counts of repeated searches, are from calculations in our DFT code, another code. On our DFT code's structures for 81 cases, VASP's barriers and energies differed from that code's by a mean 0.016 eV in r²SCAN+rVV10 (1.4% of their mean size), by 0.009 eV or less in HSE06-D3(BJ) and RPBE (under 1%), and by 0.031 eV in rev-vdW-DF2 (3%). In the 38 quickest of 64 cases that were repeated whole, r²SCAN+rVV10's values differed by a median 0.013 eV (1%). But three of those searches ended with another path or site, and had values up to fourfold, or 1.5 eV, apart.", "In 97 random steps of this kind, searched with one potential, a second search with twice the tries found a path more than 0.1 eV lower, or one with no barrier, in 16, where barriers averaged 0.9 eV. Three slower ones hadn't ended, and neither search can find a mechanism that wasn't among its routes.", "In our DFT code, a finer k-mesh moved barriers and reaction energies by under 0.01 eV on average (under 1%), and by 0.17 eV at most.", "Energies are electronic ones, extrapolated to no smearing, with no zero-point, thermal or entropy terms and no spin–orbit coupling. They hold for this slab and coverage, and the slab's size wasn't varied for this case."], "reacting_bonds": {"site_and_mechanism": "with the molecule's H brought to an O atom bonded to three Zn, and its H to a Zn atom bonded to three O", "bonds_to_form": ["H130–O128", "H129–Zn119"], "bonds_to_break": ["H130–H129"]}, "outcome": "One saddle was found on the path.", "values": [{"quantity": "barrier", "definition": "The energy of the saddle less that of the path's start.", "eV": {"r²SCAN+rVV10": 0.17, "HSE06-D3(BJ)": 0.18, "rev-vdW-DF2": 0.16, "RPBE": 0.19}, "agreement": "The slab's 3 methods with dispersion span 0.02 eV, or 12% of r²SCAN+rVV10's value.", "zero_point_term_to_add_eV": {"r²SCAN+rVV10": -0.01}}, {"quantity": "saddle's energy from the gas", "definition": "The energy of the saddle less that of the reactants apart. It's negative where the saddle lies below the gas's level.", "eV": {"r²SCAN+rVV10": -0.05, "HSE06-D3(BJ)": -0.03, "rev-vdW-DF2": 0.02, "RPBE": 0.22}, "agreement": "The slab's 3 methods with dispersion lie on both sides of zero, and span 0.07 eV. RPBE, without dispersion, has the opposite sign to r²SCAN+rVV10.", "zero_point_term_to_add_eV": {"r²SCAN+rVV10": 0.09}}, {"quantity": "reverse barrier", "definition": "The energy of the saddle less that of the path's end.", "eV": {"r²SCAN+rVV10": 0.37, "HSE06-D3(BJ)": 0.42, "rev-vdW-DF2": 0.37, "RPBE": 0.44}, "agreement": "The slab's 3 methods with dispersion span 0.05 eV, or 14% of r²SCAN+rVV10's value.", "zero_point_term_to_add_eV": {"r²SCAN+rVV10": -0.09}}, {"quantity": "largest rise", "definition": "Each method's own largest rise from one state to a later one, between the reactants and the products, among the states that it calculated. In r²SCAN+rVV10 it's from the path's start to the saddle.", "eV": {"r²SCAN+rVV10": 0.17, "HSE06-D3(BJ)": 0.18, "rev-vdW-DF2": 0.16, "RPBE": 0.22}, "agreement": "The slab's 3 methods with dispersion span 0.02 eV, or 12% of r²SCAN+rVV10's value.", "zero_point_term_to_add_eV": {"r²SCAN+rVV10": -0.01}}, {"quantity": "adsorption energy", "definition": "The energy of the path's start less that of the reactants apart. It's negative where the gas binds, before it reacts. Places near the reacting sites were searched, and DFT also began from the lowest pose of a separate search over the whole face.", "eV": {"r²SCAN+rVV10": -0.22, "HSE06-D3(BJ)": -0.2, "rev-vdW-DF2": -0.15, "RPBE": 0.03}, "agreement": "The slab's 3 methods with dispersion agree on the sign, and span 0.07 eV, or 32% of r²SCAN+rVV10's value.", "zero_point_term_to_add_eV": {"r²SCAN+rVV10": 0.1}}, {"quantity": "reaction energy", "definition": "The energy of the path's end less that of the reactants apart. It's negative where the step releases energy. The product is the minimum in which this path ends, and may not be the lowest.", "eV": {"r²SCAN+rVV10": -0.42, "HSE06-D3(BJ)": -0.44, "rev-vdW-DF2": -0.35, "RPBE": -0.22}, "agreement": "The slab's 3 methods with dispersion agree on the sign, and span 0.09 eV, or 21% of r²SCAN+rVV10's value. RPBE, without dispersion, has the same sign as r²SCAN+rVV10.", "zero_point_term_to_add_eV": {"r²SCAN+rVV10": 0.19}}, {"quantity": "reaction energy to the lowest product found", "definition": "The same equation's energy, to the lowest product of a separate search over sites and conformers, which a learned potential proposed and DFT relaxed. No path to that product was calculated. This case's series take this value. Its route or site, before it relaxed: with the molecule's H brought to an O atom bonded to three Zn, and its H to a Zn atom bonded to three O, across the bond between those. In it Zn120 is bonded to H129, O106, O112 and O128; O128 is bonded to H130, Zn98, Zn104 and Zn120; H129 is bonded to Zn120; H130 is bonded to O128.", "eV": {"r²SCAN+rVV10": -0.65, "HSE06-D3(BJ)": -0.68, "rev-vdW-DF2": -0.55, "RPBE": -0.45}, "agreement": "The slab's 3 methods with dispersion agree on the sign, and span 0.13 eV, or 20% of r²SCAN+rVV10's value. RPBE, without dispersion, has the same sign as r²SCAN+rVV10."}], "rate_constants": {"about": "log₁₀ of rates in s⁻¹ over one saddle at one site, by harmonic transition-state theory. Each takes its method's energies, and r²SCAN+rVV10's quantum vibrations of the atoms that the zero-point terms cover, with those under 50 cm⁻¹ raised to that. The spread is that of the methods with dispersion. It isn't the whole error, since tunnelling, other paths, anharmonic motion and the other atoms' entropy are left out. None is given where a barrier is too low for the theory, or from a molecule that the method binds by under 3kT. They haven't been checked against measurements, and aren't rates of growth or etching.", "tables": [{"of": "From the gas over the saddle. It's for a free site and an ideal gas at 1 Torr, and holds while adsorbed molecules mostly desorb again. None is given where they would mostly fill the site.", "rates": [{"celsius": 100, "log10_per_second": {"r²SCAN+rVV10": 3.7, "HSE06-D3(BJ)": 3.4, "rev-vdW-DF2": 2.8, "RPBE": 0.1}, "spread_in_decades": 0.9}, {"celsius": 200, "log10_per_second": {"r²SCAN+rVV10": 3.6, "HSE06-D3(BJ)": 3.4, "rev-vdW-DF2": 2.9, "RPBE": 0.8}, "spread_in_decades": 0.7}, {"celsius": 300, "log10_per_second": {"r²SCAN+rVV10": 3.6, "HSE06-D3(BJ)": 3.4, "rev-vdW-DF2": 3.0, "RPBE": 1.2}, "spread_in_decades": 0.6}, {"celsius": 400, "log10_per_second": {"r²SCAN+rVV10": 3.5, "HSE06-D3(BJ)": 3.4, "rev-vdW-DF2": 3.0, "RPBE": 1.5}, "spread_in_decades": 0.5}]}, {"of": "From the path's start over the saddle. The molecule can desorb instead, so this doesn't rank gases by how readily they react.", "rates": [{"celsius": 100, "log10_per_second": {"r²SCAN+rVV10": 9.9, "HSE06-D3(BJ)": 9.8, "rev-vdW-DF2": null, "RPBE": null}}]}, {"of": "Backwards from the path's end over the saddle.", "rates": [{"celsius": 100, "log10_per_second": {"r²SCAN+rVV10": 8.7, "HSE06-D3(BJ)": 8.1, "rev-vdW-DF2": 8.8, "RPBE": 7.8}, "spread_in_decades": 0.7}, {"celsius": 200, "log10_per_second": {"r²SCAN+rVV10": 9.5, "HSE06-D3(BJ)": 9.0, "rev-vdW-DF2": 9.6, "RPBE": 8.8}, "spread_in_decades": 0.6}, {"celsius": 300, "log10_per_second": {"r²SCAN+rVV10": 10.0, "HSE06-D3(BJ)": 9.6, "rev-vdW-DF2": 10.1, "RPBE": 9.5}, "spread_in_decades": 0.5}, {"celsius": 400, "log10_per_second": {"r²SCAN+rVV10": 10.4, "HSE06-D3(BJ)": 10.1, "rev-vdW-DF2": 10.4, "RPBE": 9.9}, "spread_in_decades": 0.3}]}]}, "notes": ["HSE06-D3(BJ)'s exact exchange is on VASP's coarser grid (PRECFOCK = Fast). "], "states": {"about": "All of these are r²SCAN+rVV10's, unless a key names another method. An atom's number is its place in the cell, and a bonded neighbour is any atom within about 1.3 times the sum of the covalent radii, which at a saddle can be a mere contact. Energies count from the surface before the step, with any arriving gas far away. An imaginary wavenumber is from DFT's curvature along a direction that the optimiser's model gave, so its size is roughly a lower limit. Stiff vibrations are the harmonic ones above 1300 cm⁻¹, of the atoms around the reacting bonds alone. A slab's gap and edges are those of the whole thin slab at its k-points, surface states and underside included, so they aren't the material's own. Where a molecule has no bound empty level, its LUMO is a state of its box. The dipole is the whole cell's, and is positive where its positive end is on top. Bader's charges are from VASP's smooth valence density, in basins that critic2 found, and in tests lay up to 0.23 e from those of our DFT code (about 6% of Si's, and 10% of H's). ", "in_order": [{"state": "the surface before the step", "is": "a minimum", "bonded_neighbours_Å": {"Zn119": "O127 1.84, O105 1.91, O111 1.91", "O128": "Zn120 1.84, Zn98 1.91, Zn104 1.91"}, "bader_charges_e": {"Zn119": 1.22, "O128": -1.22}, "gap_eV": {"r²SCAN+rVV10": 1.23, "HSE06-D3(BJ)": 2.51}, "band_edges_from_the_vacuum_eV": {"r²SCAN+rVV10": {"highest_filled": -5.91, "lowest_empty": -4.68}, "HSE06-D3(BJ)": {"highest_filled": -6.72, "lowest_empty": -4.21}}, "dipole_e_Å": -0.02}, {"state": "the arriving gas", "is": "a molecule of H₂", "lengths_Å": {"H130–H129": 0.74}, "stiff_vibrations_per_cm": [4388], "bonded_neighbours_Å": {"H129": "H130 0.74", "H130": "H129 0.74"}, "bader_charges_e": {"H129": 0.0, "H130": 0.0}, "homo_lumo_gap_eV": {"r²SCAN+rVV10": 10.86, "HSE06-D3(BJ)": 11.46}}, {"state": "the path's start", "is": "a minimum", "energy_eV": -0.22, "lengths_Å": {"H130–O128": 2.29, "H129–Zn119": 2.14, "H130–H129": 0.76}, "stiff_vibrations_per_cm": [4062], "bonded_neighbours_Å": {"Zn119": "O127 1.86, O105 1.93, O111 1.93", "O128": "Zn120 1.85, Zn104 1.92, Zn98 1.92", "H129": "H130 0.76", "H130": "H129 0.76"}, "bader_charges_e": {"Zn119": 1.24, "O128": -1.22, "H129": -0.06, "H130": 0.08, "sum over the atoms from the gas": 0.03}, "gap_eV": {"r²SCAN+rVV10": 1.25, "HSE06-D3(BJ)": 2.53}, "dipole_e_Å": 0.08}, {"state": "the saddle", "is": "a saddle", "energy_eV": -0.05, "lengths_Å": {"H130–O128": 1.38, "H129–Zn119": 1.76, "H130–H129": 0.92}, "angles_deg": {"H129–H130–O128": 172, "H130–H129–Zn119": 103}, "imaginary_wavenumber_per_cm": 603, "stiff_vibrations_per_cm": [1401, 2023], "bonded_neighbours_Å": {"Zn119": "H129 1.76, O127 1.87, O105 2.00, O111 2.00", "O128": "Zn120 1.88, Zn104 1.99, Zn98 1.99", "H129": "H130 0.92, Zn119 1.76", "H130": "H129 0.92"}, "bader_charges_e": {"Zn119": 1.2, "O128": -1.21, "H129": -0.32, "H130": 0.36, "sum over the atoms from the gas": 0.04}, "gap_eV": {"r²SCAN+rVV10": 1.27, "HSE06-D3(BJ)": 2.55}, "dipole_e_Å": 0.04}, {"state": "the path's end", "is": "a minimum", "energy_eV": -0.42, "lengths_Å": {"H130–O128": 0.98, "H129–Zn119": 1.57, "H130–H129": 1.93}, "stiff_vibrations_per_cm": [1720, 3536], "bonded_neighbours_Å": {"Zn119": "H129 1.57, O127 1.90, O105 2.10, O111 2.11", "O128": "H130 0.98, Zn120 1.93, Zn104 2.07, Zn98 2.07", "H129": "Zn119 1.57", "H130": "O128 0.98"}, "bader_charges_e": {"Zn119": 1.05, "O128": -1.3, "H129": -0.39, "H130": 0.65, "sum over the atoms from the gas": 0.27}, "gap_eV": {"r²SCAN+rVV10": 1.28, "HSE06-D3(BJ)": 2.43}, "dipole_e_Å": -0.02}]}, "structures": {"about": "Positions in Å of the reacting groups and the atoms that hold them, with the vacuum along +z. The slab is periodic in its plane, so two bonded atoms may be printed a cell apart. The minima and saddles are r²SCAN+rVV10's.", "the path's start": "Zn98 12.93 -0.02 14.49; Zn104 9.68 -0.02 14.49; O105 12.92 1.95 14.36; O111 9.69 1.95 14.36; Zn119 11.31 2.70 15.11; Zn120 11.31 -2.40 14.99; O127 11.30 4.54 15.36; O128 11.30 -0.59 15.35; H129 11.29 1.91 17.10; H130 11.29 1.22 16.76", "the saddle": "Zn98 12.98 0.01 14.43; Zn104 9.62 0.01 14.43; O105 12.91 1.95 14.35; O111 9.68 1.95 14.35; Zn119 11.30 2.56 15.36; Zn120 11.30 -2.37 15.02; O127 11.30 4.44 15.35; O128 11.30 -0.52 15.34; H129 11.30 1.37 16.65; H130 11.30 0.57 16.19", "the path's end": "Zn98 13.02 0.07 14.41; Zn104 9.59 0.07 14.42; O105 12.89 1.98 14.37; O111 9.71 1.98 14.37; Zn119 11.30 2.59 15.61; Zn120 11.30 -2.57 14.99; O127 11.30 4.46 15.30; O128 11.30 -0.67 15.31; H129 11.30 1.60 16.82; H130 11.30 -0.23 16.19"}, "run_times": ["search for the step's paths with the learned potential PET-MAD and D3(BJ) (130 atoms): 2,028 s on 16 vCPUs (AMD EPYC).", "first guesses at the step's saddles with the learned potential PET-MAD and D3(BJ) (130 atoms): 293 s on 16 vCPUs (AMD EPYC).", "searches for saddles and their ends with a learned potential, and not DFT, 3 runs (130 atoms): 3 to 156 s each on one shared H100.", "turning groups about their bonds, with no energies: 2 s on 4 vCPUs (AMD EPYC).", "relaxations with a learned potential, and not DFT, 2 runs (130 atoms): 28 to 43 s each on one shared H100.", "checks of the proposed structures with the learned potential PET-MAD and D3(BJ), 2 runs (130 atoms): 19 to 65 s each on 8 vCPUs (AMD EPYC, Intel Xeon).", "r²SCAN+rVV10 relaxation in VASP, with the learned potential PET-MAD choosing the steps, 8 runs (128 to 130 atoms): 754 to 1,495 s each on 32 vCPUs (AMD EPYC, Intel Xeon).", "r²SCAN+rVV10 single point in VASP, after a rough start in RPBE, 11 runs (128 to 130 atoms): 586 to 1,205 s each on 32 vCPUs (AMD EPYC).", "r²SCAN+rVV10 relaxation of a molecule in VASP, with the learned potential PET-MAD choosing the steps (2 atoms): 76 s on 8 vCPUs (AMD EPYC).", "r²SCAN+rVV10 single point of a molecule in VASP, after a rough start in RPBE (2 atoms): 79 s on 8 vCPUs (AMD EPYC).", "r²SCAN+rVV10 search for saddles and their ends in VASP, with the learned potential PET-MAD choosing the steps (130 atoms): 7,480 s on 32 vCPUs (AMD EPYC).", "search for the lowest product with the learned potential PET-MAD and D3(BJ) (130 atoms): 219 s on 16 vCPUs (Intel Xeon).", "rev-vdW-DF2 single point in VASP, after a rough start in RPBE, 5 runs (128 to 130 atoms): 913 to 1,482 s each on 16 vCPUs (AMD EPYC).", "RPBE single point in VASP, after a rough start in RPBE, 5 runs (128 to 130 atoms): 518 to 762 s each on 16 vCPUs (AMD EPYC).", "HSE06-D3(BJ) single point in VASP, after a rough start in RPBE, 5 runs (128 to 130 atoms): 1,321 to 2,031 s each on 32 vCPUs (AMD EPYC, Intel Xeon).", "rev-vdW-DF2 single point of a molecule in VASP, after a rough start in RPBE (2 atoms): 25 s on 8 vCPUs (AMD EPYC).", "RPBE single point of a molecule in VASP, after a rough start in RPBE (2 atoms): 20 s on 8 vCPUs (AMD EPYC).", "HSE06-D3(BJ) single point of a molecule in VASP, after a rough start in RPBE (2 atoms): 20 s on 8 vCPUs (AMD EPYC).", "r²SCAN+rVV10 force constants by finite differences in VASP, 4 runs (128 to 130 atoms): 9,452 to 18,602 s each on 32 vCPUs (AMD EPYC, Intel Xeon).", "r²SCAN+rVV10 force constants by finite differences in VASP (2 atoms): 261 s on 8 vCPUs (AMD EPYC)."]}